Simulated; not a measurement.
{"formula": "Ca3La2N4", "space_group": "C2/m", "property": "band gap under pressure", "method": {"name": "r²SCAN, from cells of slightly less and more volume with the shape and atoms relaxed, at 0 K", "program": "dft", "known_error": "In our tests of r²SCAN on nine mostly stiff crystals without moments, the gap's dE/d ln V was on average 1.0 eV from the measured one and its dE/dP 7 meV per GPa, though a soft crystal's error per GPa can be many times that."}, "caution": "Some of these results are doubtful; see the notes after them.", "structure": {"cell": {"a": 11.854, "b": 3.583, "c": 9.079, "beta": 118.04}, "sites": [["Ca", "2a", 0, 0, 0], ["Ca", "4i", 0.2163, 0, 0.8376], ["La", "4i", 0.3997, 0, 0.6337], ["N", "4i", 0.1974, 0, 0.3037], ["N", "4i", 0.4057, 0, 0.1163]], "relaxed_in": "r²SCAN", "starting_structure": "a calculated one from the Alexandria database"}, "values": {"gap_slope_with_pressure_meV_per_GPa": null, "gap_slope_with_log_volume_eV": null, "least_direct_gap_slope_with_log_volume_eV": null, "hydrostatic_bulk_modulus_GPa": 47.8}, "ground_state": {"method": "r²SCAN", "program": "dft", "energy_above_hull_meV_per_atom": 78, "band_gap_eV": 0.07, "magnetic_order": "none"}, "notes_on_the_results": {"notes": ["With 1% less and more volume (steps of 0.01 in ln V), and the shape and atoms relaxed, the pressure changes by +0.49 and −0.47 GPa, which is a bulk modulus of 47.8 GPa. Each 1% of volume changes a by 0.16%, b by 0.25% and c by 0.77%, and the angles too.", "The r²SCAN gap changes by −9 meV when squeezed and by +18 meV when stretched. Those make no single slope. The squeezed side alone gives a dE/d ln V of 0.94 eV and the stretched side 1.82, and neither counts as a result.", "The least direct gap changes by −8 meV when squeezed and by +16 meV when stretched. Those make no single slope. The squeezed side alone gives a dE/d ln V of 0.77 eV and the stretched side 1.63, and neither counts as a result.", "The remaining notes are on the crystal's structure and ground state.", "In r²SCAN, a gap as narrow as this crystal's is often half the real one, or less."]}, "run_times": {"this_property": ["r²SCAN relaxation in a fixed cell, 7 runs (9 atoms, 525 k-points): from 16 s (2 steps) to 23 s (6 steps) on 16 vCPUs (AMD EPYC), summing to 2.3 min.", "r²SCAN single point with band energies, 3 runs (9 atoms): from 9 s (144 k-points, bands at 233 k-points) to 13 s (288 k-points, bands at 387 k-points) on 16 vCPUs (AMD EPYC), summing to 34 s.", "Together these used 46 vCPU-minutes."]}}